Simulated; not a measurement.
{"formula": "La3YCu2O8", "space_group": "P4mm", "property": "electric field gradients and quadrupole couplings", "method": {"name": "r²SCAN+U (U = 3 eV on Cu)", "program": "dft", "known_error": "In our tests on 74 crystals, none a known magnet or with a U, 83 quadrupole couplings lay typically 10% from the measured ones, but small ones can be far off, and in four salts with nearly degenerate d orbitals Fe's Mössbauer splittings were mostly 1.6 to 3 times too large."}, "notes": ["The gradients are for atoms at rest. Vzz is the tensor's principal value of largest size. A coupling is the size of eQVzz/h, for the isotope's tabulated quadrupole moment Q (Stone, IAEA, INDC(NDS)-0833, 2021). A site's number counts its element's sites in the structure's order.", "The gradients are those of the magnetic state, whose order, uneven filling of the orbitals or slight distortion can give a site a gradient or an asymmetry that the structure's symmetry forbids. Where it makes a site's atoms differ, the largest is given. An NQR line leaves out the hyperfine field of that order, which would split it.", "The remaining notes are on the crystal's structure and ground state.", "In our tests on ten oxides and oxychlorides of divalent Cu, the gap in r²SCAN with a U missed measured ones by 0.4 eV on average, and was from 1.0 too narrow to 0.4 too wide.", "r²SCAN+U can choose the wrong magnetic order, or give one to a crystal that really has none."], "caution": "The crystal's structure or ground state is in some doubt; see the notes after the results.", "structure": {"cell": {"a": 3.96, "c": 12.367}, "sites": [["La", "1a", 0, 0, 0], ["La", "1a", 0, 0, 0.3033], ["La", "1b", 0.5, 0.5, 0.5125], ["Y", "1b", 0.5, 0.5, 0.8046], ["Cu", "1a", 0, 0, 0.6673], ["Cu", "1b", 0.5, 0.5, 0.1518], ["O", "2c", 0.5, 0, 0.1514], ["O", "2c", 0.5, 0, 0.4077], ["O", "2c", 0.5, 0, 0.6648], ["O", "2c", 0.5, 0, 0.8952]], "relaxed_in": "r²SCAN+U (U = 3 eV on Cu)", "starting_structure": "a guess, made by putting other elements into another crystal's structure, and relaxing or resizing it with learned potentials"}, "values": {"sites": {"La1": {"Vzz_1e21_V_per_m2": -4.06, "asymmetry": 0.0, "isotope": "139La", "quadrupole_coupling_size_MHz": 20.2, "highest_NQR_line_MHz": 4.33}, "La2": {"Vzz_1e21_V_per_m2": -3.65, "asymmetry": 0.0, "isotope": "139La", "quadrupole_coupling_size_MHz": 18.2, "highest_NQR_line_MHz": 3.9}, "La3": {"Vzz_1e21_V_per_m2": -3.17, "asymmetry": 0.0, "isotope": "139La", "quadrupole_coupling_size_MHz": 15.8, "highest_NQR_line_MHz": 3.38}, "Y": {"Vzz_1e21_V_per_m2": 4.48, "asymmetry": 0.0}, "Cu1": {"Vzz_1e21_V_per_m2": -6.22, "asymmetry": 0.0, "Vzz_axis": "along c", "isotope": "63Cu", "quadrupole_coupling_size_MHz": 33.1, "highest_NQR_line_MHz": 16.5}, "Cu2": {"Vzz_1e21_V_per_m2": -5.04, "asymmetry": 0.0, "Vzz_axis": "along c", "isotope": "63Cu", "quadrupole_coupling_size_MHz": 26.8, "highest_NQR_line_MHz": 13.4}, "O1": {"Vzz_1e21_V_per_m2": 12.2, "asymmetry": 0.34, "isotope": "17O", "quadrupole_coupling_size_MHz": 7.54, "highest_NQR_line_MHz": 2.21}, "O2": {"Vzz_1e21_V_per_m2": 1.08, "asymmetry": 0.12, "isotope": "17O", "quadrupole_coupling_size_MHz": 0.67, "highest_NQR_line_MHz": 0.2}, "O3": {"Vzz_1e21_V_per_m2": 11.4, "asymmetry": 0.17, "isotope": "17O", "quadrupole_coupling_size_MHz": 7.06, "highest_NQR_line_MHz": 2.11}, "O4": {"Vzz_1e21_V_per_m2": -1.14, "asymmetry": 0.2, "isotope": "17O", "quadrupole_coupling_size_MHz": 0.705, "highest_NQR_line_MHz": 0.21}}}, "ground_state": {"method": "r²SCAN+U", "program": "dft", "energy_above_hull_meV_per_atom": 18, "magnetic_order": "antiferromagnetic"}, "notes_on_the_results": {"notes": ["By Löwdin's projections, Cu1's d orbitals hold 9.35 electrons, and dxy + dx²−y² − (dxz + dyz)/2 − dz² is −0.53, with z along the axis of Vzz; Cu2's d orbitals hold 9.35 electrons, and dxy + dx²−y² − (dxz + dyz)/2 − dz² is −0.51, with z along the axis of Vzz. These counts move charge from anions to cations, so they compare only between sites with like neighbours, and to about 0.03 electron. A positive imbalance makes Vzz more positive, but uneven p orbitals, which aren't counted, often outweigh it.", "The remaining notes are on the crystal's structure and ground state.", "The electrons with a U may settle in several states, and this is the lowest that a search found in this cell."]}, "run_times": {"this_property": ["r²SCAN+U single point with electric field gradients (28 atoms, 100 k-points, spin-polarised): 85 s on 16 vCPUs (AMD EPYC).", "r²SCAN+U single point (28 atoms, 100 k-points, spin-polarised): 98 s on 16 vCPUs (AMD EPYC).", "Together these used 49 vCPU-minutes."]}}